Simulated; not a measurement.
{"compound": "C24H54O3Si3", "formula": "C24H54O3Si3", "g_per_mol": 474.9, "smiles": "CC(C)(C)[Si]1(C(C)(C)C)O[Si](C(C)(C)C)(C(C)(C)C)O[Si](C(C)(C)C)(C(C)(C)C)O1", "crystal": "The start is a measured structure (at 133 K, Herbst-Irmer and Sheldrick, 2002, doi:10.1107/S0108768102001039; COD 2103123). As it's used here, it's in R-3c and is made of molecules, with 2 C24H54O3Si3 in a primitive cell.", "method": "Plane-wave PAW DFT in VASP 6.6.1, at 520 eV, without spin–orbit coupling. rev-vdW-DF2 relaxed the crystal, with its cell and in its starting symmetry unless a mode at Γ proved clearly unstable, and the free molecule. r²SCAN-D4, r²SCAN+rVV10 and, in all but the dearest crystals, PBE0-D4 are single points on those structures. The compound is taken to stay this crystal and to evaporate whole: melting, other crystal forms, the loss of a ligand and decomposition weren't calculated, so a value doesn't show that it can be sublimed. Each molecule is in a cube that keeps it over 9 Å from its images, with a dipole correction. The crystal's k-mesh is 2×2×1 for its energies, in a primitive cell of 10.0×10.0×17.1 Å, and repeats over at least 10.5 Å for its relaxation. PBE0's exact exchange is cut off at 7 Å in both phases. No larger or smaller molecule was tried in the vapour. Its vibrations weren't calculated, so it has no vapour pressure, and the crystal's stability is untested.", "known_errors": ["In a check against measurements, rev-vdW-DF2 met our marks for enthalpies and temperatures, but missed our mark for changes between like compounds. They're mostly halides, carbonyls, cyclopentadienyls and β-diketonates, with no amide or alkoxide. Some vibrations, single points and gases' shapes were redone after its first scores.", "On 69 measured crystals the enthalpy's mean error was 13% in rev-vdW-DF2, 13% in r²SCAN-D4, 19% in r²SCAN+rVV10 and 11% in PBE0-D4, with biases of +8%, +3%, +17% and +3%. Part of that is the measurements', as two of one compound differ by 13% on average, in the 39 that have several. In rev-vdW-DF2 the change between 92 like pairs was off by 14 kJ/mol (81% of its mean size), with the right sign in 40 of the 53 changes of 10 kJ/mol or more.", "On 29, the kelvins at which a measured pressure is reached were off by 8%, 12%, 8% and 12%, in that order of methods, and the pressures by a mean 1.0, 1.6, 1.0 and 1.7 powers of ten. For the 16 metal-organics, hypothetical packings included, log10 of the calculated pressure over the measured one averaged +1.2, +1.9, +0.1 and +2.4, and 9 M(acac)3's entropies of sublimation were 12 to 20% too high, which r²SCAN+rVV10's high enthalpies offset.", "Hypothetical packings were off by 24% in 25 enthalpies and 15% in 6 temperatures, in rev-vdW-DF2. The worst temperature, ZrBr4's, was off by -44%.", "A second DFT program, our DFT code, repeated 44 early crystals' static energies on the same structures. It differed by a mean 1.5% in r²SCAN+rVV10, but was always lower in rev-vdW-DF2: by 4 to 7% for compounds with carbon, and by up to 18% for halides.", "In small crystals, 680 eV (six tested) or finer grids (five) moved the static energies by 0.6% at most. Another 3 Å on the least vacuum and the mesh's least repeat (eleven) moved them by up to 0.3%, or 2% in SbI3. A larger cell for the vibrations moved six crystals' entropies by up to 1.6%, and their lowest optical modes by up to 7%, but in 39 whose first cell had forces of over 0.04 eV/Å it moved the entropy by up to 6%, and in 17 of those a low mode by 10 to 58%. ", "For a random 30 early molecules of over 35 atoms, a longer search of the gas's shapes, from another seed, gained at most 0.6 kJ/mol (0.3% of the static energy). "], "spin": {"net_unpaired_electrons": "0", "about": "No other spin of the crystal's own molecule was calculated."}, "sublimation": [{"change": "C24H54O3Si3, crystal → C24H54O3Si3, gas", "static_energy_kJ_per_mol": {"rev-vdW-DF2": 152.8, "r²SCAN-D4": 133.8, "r²SCAN+rVV10": 158.5, "PBE0-D4": 119.7, "range": "38.8 kJ/mol, 27% of their mean size"}, "enthalpy_at_298_K_kJ_per_mol_guessed_as_2RT_less": {"rev-vdW-DF2": 147.9, "r²SCAN-D4": 128.9, "r²SCAN+rVV10": 153.5, "PBE0-D4": 114.7, "range": "38.8 kJ/mol, 28% of their mean size"}}], "parts_of_the_first_static_energy_kJ_per_mol": {"parting_the_rigid_molecules_in_rev-vdW-DF2": 156.6, "their_relaxing_in_the_gas_in_rev-vdW-DF2": -3.8, "the_D4_term_of_r²SCAN-D4": 97.4, "the_D4_term_of_PBE0-D4": 146.8}, "in_rev-vdW-DF2": {"mean_bonds_Å": {"measured": {"Si–O": 1.693, "Si–C": 1.911}, "relaxed_crystal": {"Si–O": 1.674, "Si–C": 1.922}, "gas": {"Si–O": 1.673, "Si–C": 1.924}}, "crystal": {"density_g_per_cm3": 1.141, "short_contacts_between_molecules_Å": {"C···H": 2.7, "H···H": 2.39, "C···C": 3.73}, "space_group": "R-3c", "hall_symbol": "-R 3 2\"c", "cell_Å_and_degrees": [9.965, 9.965, 48.226, 90.0, 90.0, 120.0], "fractional_sites": "Si 0.8455 0.3333 0.0833; O 0.6667 0.1788 0.0833; C 0.0245 0.2286 0.0522; C 0.0879 0.5041 0.0452; C 0.8488 0.2825 0.0250; C 0.9559 0.3369 0.0504; H 0.9343 0.1077 0.0562; H 0.1148 0.2632 0.0682; H 0.0786 0.2303 0.0321; H 0.0439 0.5854 0.0429; H 0.1501 0.5085 0.0260; H 0.1737 0.5477 0.0621; H 0.7968 0.3550 0.0210; H 0.7553 0.1612 0.0273; H 0.9169 0.2889 0.0064"}, "gas": {"C24H54O3Si3": {"search": "The learned potential OrbMol-v2 relaxed 32 shaken starts, with any groups turned, and no other isomer tried. DFT relaxed the shape that it has in the crystal's start, and the potential's lowest. They ended within 0.3 kJ/mol.", "dipole_D": 0.01, "structure_Å": "Si -0.131 -1.437 -1.043; Si 0.188 1.614 -0.727; Si -0.057 -0.177 1.770; O 0.049 0.153 -1.531; O -0.162 -1.395 0.629; O 0.113 1.242 0.902; C 1.231 -2.821 -3.163; C 1.537 -3.748 -0.842; C 2.673 -1.648 -1.554; C -1.825 -3.699 -1.571; C -2.038 -1.748 -3.148; C -2.974 -1.651 -0.841; C 1.898 3.925 -0.688; C 2.223 2.324 -2.604; C 3.011 1.766 -0.306; C -1.045 3.400 -2.614; C -1.504 3.850 -0.179; C -2.579 1.940 -1.364; C 1.212 -1.567 3.944; C 1.930 0.817 3.568; C 2.664 -1.009 2.040; C -1.470 0.763 4.091; C -2.147 -1.495 3.205; C -2.795 0.602 2.026; C 1.373 -2.458 -1.671; C -1.794 -2.161 -1.683; C 1.884 2.440 -1.104; C -1.280 2.749 -1.235; C 1.486 -0.488 2.877; C -1.669 -0.082 2.816; H 1.112 -1.923 -3.792; H 0.390 -3.497 -3.369; H 2.151 -3.336 -3.497; H 1.647 -3.532 0.232; H 2.447 -4.283 -1.171; H 0.690 -4.439 -0.957; H 2.900 -1.372 -0.519; H 2.634 -0.733 -2.164; H 3.518 -2.259 -1.924; H -2.825 -4.061 -1.873; H -1.656 -4.036 -0.534; H -1.091 -4.198 -2.217; H -3.030 -2.113 -3.472; H -1.293 -2.166 -3.839; H -2.028 -0.654 -3.270; H -3.077 -0.561 -0.885; H -2.879 -1.955 0.212; H -3.914 -2.085 -1.230; H 2.913 4.333 -0.849; H 1.203 4.547 -1.268; H 1.660 4.051 0.382; H 3.231 2.740 -2.785; H 1.520 2.875 -3.243; H 2.228 1.276 -2.941; H 3.123 0.706 -0.559; H 2.848 1.856 0.777; H 3.971 2.263 -0.542; H -0.881 2.643 -3.399; H -0.197 4.097 -2.628; H -1.946 3.976 -2.896; H -1.680 3.426 0.822; H -2.395 4.446 -0.453; H -0.656 4.545 -0.101; H -2.496 1.164 -2.139; H -3.403 2.618 -1.658; H -2.870 1.466 -0.420; H 2.147 -1.767 4.500; H 0.893 -2.519 3.489; H 0.455 -1.269 4.681; H 2.858 0.632 4.140; H 1.180 1.202 4.273; H 2.140 1.614 2.838; H 2.977 -0.294 1.270; H 2.423 -1.967 1.556; H 3.534 -1.180 2.702; H -2.440 0.855 4.615; H -1.129 1.784 3.855; H -0.759 0.319 4.801; H -3.111 -1.422 3.742; H -1.442 -2.017 3.867; H -2.306 -2.130 2.320; H -3.054 0.056 1.112; H -2.529 1.635 1.757; H -3.706 0.644 2.652"}}}, "run_times": ["r²SCAN single point on a molecule, to choose its spin, in VASP (84 atoms): 53 s on 32 vCPUs (Intel Xeon).", "rev-vdW-DF2 relaxation of a crystal and its cell in VASP (168 atoms): 943 s on 16 vCPUs (AMD EPYC).", "single points on a crystal, up to r²SCAN+rVV10, in VASP (168 atoms): 686 s on 16 vCPUs (AMD EPYC).", "single points on a crystal, up to PBE0, in VASP (168 atoms): 4,815 s on 16 vCPUs (AMD EPYC).", "rev-vdW-DF2 single point on a molecule in its crystal's shape, in VASP (84 atoms): 157 s on 32 vCPUs (AMD EPYC).", "a search of a molecule's shapes, with the learned potential OrbMol-v2 (84 atoms): 322 s on 8 vCPUs (AMD EPYC).", "rev-vdW-DF2 relaxation of a molecule in VASP, 2 runs (84 atoms): 286 to 431 s each on 32 vCPUs (AMD EPYC).", "single points on a molecule, up to r²SCAN+rVV10, in VASP (84 atoms): 443 s on 32 vCPUs (AMD EPYC).", "single points on a molecule, up to PBE0, in VASP (84 atoms): 336 s on 32 vCPUs (AMD EPYC)."]}